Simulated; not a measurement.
{"formula": "ZnCr2Se4", "space_group": "Fd-3m", "property": "relaxed structure and ground state", "method": {"name": "optB86b-vdW", "program": "VASP 6.6.1", "in_general": "The crystal is relaxed with density functional theory in VASP, a plane-wave PAW code, using optB86b-vdW, a nonlocal van der Waals functional, with spin. DFT starts from a learned potential's guess (PET-MAD or PET-OMat) where that lies near the starting structure, and from the starting structure too where the guess goes far. A few collinear magnetic orders are tried wherever a moment survives, and the relaxation keeps the starting symmetry unless such an order lowers it. All this is at 0 K, for perfectly ordered crystals, without zero-point energy, spin–orbit coupling or a Hubbard U. VASP gives the energies, forces and stresses, and our own optimiser moves the atoms and the cell, with the stress corrected for the finite cutoff.", "caveats": ["This functional's exchange is a GGA's, which makes a magnetic insulator's gap far too narrow, or closes it. In our test rev-vdW-DF2 gave NiCl₂ 1.0 eV, where HSE06 gave 4.2.", "The ground state's runs didn't search the filling of the open d or f shell, so a state of lower energy, perhaps with a gap, may have been missed."]}, "notes": ["This functional's exchange is a GGA's, which makes a magnetic insulator's gap far too narrow, or closes it. In our test rev-vdW-DF2 gave NiCl₂ 1.0 eV, where HSE06 gave 4.2."], "caution": "Some of these results are doubtful; see the notes after them.", "structure": {"origin_choice": 2, "cell": {"a": 10.517}, "sites": [["Zn", "8a", 0.125, 0.125, 0.125], ["Cr", "16d", 0.5, 0.5, 0.5], ["Se", "32e", 0.26, 0.26, 0.26]], "relaxed_in": "optB86b-vdW", "starting_structure": "a calculated one from the Materials Project", "before_relaxation": {"space_group": "Fd-3m", "origin_choice": 2, "cell": {"a": 10.542}, "sites": [["Zn", "8a", 0.125, 0.125, 0.125], ["Cr", "16d", 0.5, 0.5, 0.5], ["Se", "32e", 0.2596, 0.2596, 0.2596]]}}, "values": {"volume_Å3_per_atom": 20.77, "density_g_per_cm3": 5.54, "formation_energy_eV_per_atom": -0.57, "band_gap_eV": 0.0, "magnetic_order": "ferromagnetic", "net_spin_moment_μB_per_formula_unit": 6.0, "largest_atomic_spin_moment_μB": 2.82}, "notes_on_the_results": {"notes": ["Relaxed ZnCr₂Se₄: space group Fd-3m, 14 atoms in the primitive cell, 20.77 Å³ per atom, 5.54 g/cm³", "Neighbours: Zn has 4 Se at 2.46 Å [ZnSe₄ tetrahedron]. Cr has 6 Se at 2.53 Å [CrSe₆ octahedron, angles 85 to 95°]. Se has 1 Zn at 2.46 Å and 3 Cr at 2.53 Å. The shortest Cr–Cr distance is 3.72 Å.", "Formation energy: −0.570 eV per atom, from hcp Zn (space group P6_3/mmc), antiferromagnetic bcc Cr (space group Im-3m) and trigonal Se (space group P3_121).", "Magnetism: undecided, since the lowest states are too close to rank with confidence. One has opposed spins and no net moment, and the results here are for another, which is ferromagnetic, with a net moment of 6.00 μB per formula unit (μ₀M = 0.481 T). The moments within atomic spheres, whose radii are about 0.4 of each atom's shortest bond and so grow with it, are Cr 2.82, Se −0.07 μB.", "This is the lowest state found from six collinear starts. On the structure relaxed from parallel spins, rougher runs with fewer k-points give the states these energies in meV per Cr, by the share of Cr–Cr pairs that are opposed: parallel, 0; 1/3 at 3.72 Å and 2/3 at 6.44 Å, +5.1; half at 3.72 Å and half at 6.44 Å, +15.6; 2/3 at 3.72 Å and 1/3 at 6.44 Å, +26. With each relaxed and with the full k-points, the best other state lies 3.0 meV per Cr higher. The gap depends on the order: in optB86b-vdW and on the same k-points, the other state, with opposed spins and no net moment, has a gap of 0.70 eV. The list leaves out further states, from +39 up.", "Band gap (optB86b-vdW): none, or under 0.05 eV, as the valence and conduction bands touch or nearly do. They are at most 0.02 eV apart, and the search goes no further. The density of states at the Fermi level, averaged over about 0.1 eV, is under 0.02 per eV per atom. It is a half-metal: the majority spin has a gap of 0.57 eV, with the Fermi level 0.15 eV above the gap's lower edge."]}, "run_times": {"this_calculation": ["VASP, optB86b-vdW single point, 6 runs (14 atoms): from 53 s (16 k-points, spin-polarised, light settings) to 3.8 min (6×6×6 k-mesh, spin-polarised) on 16 vCPUs (AMD EPYC), summing to 12 min.", "VASP, optB86b-vdW single point, 4 runs (28 atoms, spin-polarised): from 3.8 min (54 k-points, light settings) to 7.3 min (108 k-points) on 32 vCPUs, summing to 22 min.", "The learned potential PET-OMat, finite-difference Hessian to precondition DFT's relaxation, 2 runs: 9 s (14 atoms) and 11 s (28 atoms) on 4 vCPUs.", "VASP, optB86b-vdW relaxation (14 atoms, 4×4×4 k-mesh, spin-polarised, 3 steps): 4.8 min on 16 vCPUs (AMD EPYC).", "VASP, optB86b-vdW relaxation (28 atoms, 36 k-points, spin-polarised, 4 steps): 12 min on 32 vCPUs (AMD EPYC).", "VASP, optB86b-vdW single point with band energies (14 atoms, 6×6×6 k-mesh, bands at 120 k-points, spin-polarised): 17 min on 16 vCPUs (AMD EPYC).", "Together these used 27 vCPU-hours."]}}